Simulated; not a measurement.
{"formula": "Sc4C3", "space_group": "I-43d", "property": "point defect", "of": {"defect": "Si on C's site"}, "method": {"name": "DD-RSH-CAM supercell at one k-point, with the atoms held where r²SCAN left them after a search in PBEsol, and corrected for its size", "program": "VASP 6.6.1, with our DFT code for the band gap and the permittivities, and pydefect 0.10.1 for the correction", "known_error": "This sort of defect wasn't checked systematically, but donors' levels deeper than 0.1 eV were 0.4 eV from measured ones on average, and anion vacancies' 0.2 eV."}, "notes": ["An electron that might trap itself beside it wasn't sought. Only the nearest neighbours are listed, so longer bonds may be left out.", "The remaining notes are on the crystal's structure and ground state.", "In an intermetallic compound, boride, carbide or silicide of a transition metal, the gap in r²SCAN can be too wide as well as too narrow."], "values": {"host_band_gap_eV": 0.86, "stable_charges": [0], "transition_levels": []}, "structure": {"cell": {"a": 7.203}, "sites": [["Sc", "16c", 0.0491, 0.0491, 0.0491], ["C", "12a", 0.375, 0, 0.25]], "relaxed_in": "r²SCAN", "starting_structure": "a calculated one from the Materials Project"}, "ground_state": {"method": "r²SCAN", "program": "our DFT code", "energy_above_hull_meV_per_atom": 0, "magnetic_order": "none"}, "notes_on_the_results": {"notes": ["Charges from +2 to −2 were calculated, in a supercell of 56 atoms whose images lie 10.2 Å apart. There, at one mean-value k-point, away from Γ, VASP relaxed 13 defect structures with PBEsol, and then, with r²SCAN, the best at each charge that the defect held. A relaxation stops, often at its first step in the second functional, once it is predicted to gain under 4 meV more in the first or 8 meV in the second, and that gain is counted. One that runs out of steps may have up to 50 meV left. The size correction (after Kumagai and Oba) uses a static permittivity of 52.", "VASP then ran DD-RSH-CAM on one of the defect's structures and on the perfect cell, with the atoms held. Those are the states that were stable in r²SCAN or might become so, and the hybrid hasn't tested any other charge. The valence-band top is the perfect cell's highest level, moved by r²SCAN's step from its k-point to the true top, and the gap of 0.9 eV is DD-RSH-CAM's by our DFT code. DD-RSH-CAM's share of exact exchange falls from 100% at short range to 6% at long range, which is the inverse of the crystal's electronic permittivity, and is half way between at 0.3 Å.", "The defect is neutral at every Fermi level, with no level found in the gap. No positive state was found to be stable in the gap. No negative state was found to be stable in the gap.", "Counting from the valence-band top, the study from r²SCAN's energies, in HSE06's gap of 1.0 eV, has no level in the gap.", "At a charge of 0, it has 8 Sc at 2.51 to 2.79 Å, where C had 8 Sc at 2.25 to 2.78 Å."]}, "run_times": {"this_property": ["Our DFT code, r²SCAN DFPT permittivity and Born charges with their ground state (14 atoms, 6×6×6 k-mesh, 10×10×10 k-mesh for the density and further k-points of its own for the field's response): 34 s on 16 vCPUs (AMD EPYC).", "Our DFT code, RPA@r²SCAN dielectric matrix at one q-point with its ground state (14 atoms, 2×2×2 k-mesh, 780 empty bands, 150 eV screening cutoff): 13 s on 16 vCPUs (Intel Xeon).", "Our DFT code, DD-RSH-CAM single point (14 atoms, 5×5×5 k-mesh): 49 s on 16 vCPUs (Intel Xeon).", "Our DFT code, DD-RSH-CAM's screened stand-in single point with band energies (14 atoms, 5×5×5 k-mesh, bands at 2 k-points): 77 s on 16 vCPUs (AMD EPYC).", "Our DFT code, r²SCAN single point (14 atoms, 4×4×4 k-mesh): 8 s on 4 vCPUs (AMD EPYC).", "Our DFT code, HSE06 single point with band energies (14 atoms, 5×5×5 k-mesh, bands at 2 k-points): 63 s on 16 vCPUs (AMD EPYC).", "Our DFT code, r²SCAN single point with band energies (14 atoms, 5×5×5 k-mesh, bands at 4 k-points): 8 s on 4 vCPUs (AMD EPYC).", "Our DFT code, r²SCAN DFPT Γ-point phonons, permittivity and Born charges with their ground state (14 atoms, 6×6×6 k-mesh, 10×10×10 k-mesh for the density and further k-points of its own for the field's response): 57 s on 16 vCPUs (AMD EPYC).", "pydefect, finite-size charge corrections, 12 runs: 2 s each on 4 vCPUs (AMD EPYC), summing to 24 s.", "Its runs, timed or not, include those on the perfect crystal, and the semilocal search for the defect's structures."]}}